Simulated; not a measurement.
{"title": "On α-PdCl₂(110), one Pd atom takes 1 C₂H₅ in exchange for the surface's halide", "sort": "ligand exchange", "process": "A model of a step in thermal atomic layer etching. Materials and reagents are varied systematically, so this pair needn't be a known or workable etch.", "surface": "α-PdCl₂(110). The reacting atom is one of the top Pd atoms, chosen for its low coordination. It starts with 4 Cl as neighbours, of which no Cl is terminal.", "notation": "Each energy is that of its equation's right side less the left, so it's negative where energy is released. What isn't in square brackets is a gas.", "series": [{"series": "On chlorides, heavier halides and chlorinated surfaces, a metal atom takes 1 C₂H₅ in exchange for the surface's halide", "what_changes": "the surface", "here": "α-PdCl₂(110)"}, {"series": "On α-PdCl₂(110), one Pd atom takes 1 of an anionic ligand in exchange for the surface's halide", "what_changes": "the ligand", "here": "C₂H₅"}, {"series": "On α-PdCl₂(110), one Pd atom takes one C₂H₅ after another", "what_changes": "their number", "here": 1}], "method": {"slab": "The slab was cut from the crystal, at r²SCAN+rVV10's lattice, as a stoichiometric and nonpolar one whose ending the learned potential PET-MAD chose. Both its sides were relaxed in r²SCAN+rVV10 before its lowest atoms were held. For this record DFT relaxed all but the 20 held atoms of the slab's 72 (Pd₂₄Cl₄₈), in a periodic cell of 13.30 by 13.30 Å at 61° (1.55 nm²) that is 30 Å high.", "dft": "Plane-wave PAW DFT in our DFT code, with a cutoff of 570 eV (around which the plane waves fade out), a 2×2 mesh of k-points shifted from Γ by 0.5 and 0.5 of a step, Gaussian smearing of 0.02 eV and a dipole correction. Each gas is one molecule in a box, at the same cutoff. Structures were converged on r²SCAN+rVV10's own forces, to 0.03 eV/Å unless a doubt says otherwise, by our optimiser, in which a learned potential only chooses the next point. Each energy is then a single point with a search for lower electronic states, magnetic ones included. The values in HSE06-D3(BJ), rev-vdW-DF2 and RPBE are such single points on r²SCAN+rVV10's structures, and not those methods' own minima or saddles. RPBE has no dispersion term, so can put a state that dispersion binds, as it does a large adsorbed molecule, far too high.", "search": "Each changed surface was searched with the potential PET-MAD-S 1.6, learned from r²SCAN without spin, with D3(BJ) added, in 144 to 624 relaxations from random starts, short hot dynamics, ligands placed anew and hops of anions. Only forms in which every ligand is whole and bonded to the reacting atom, and no other metal atom has moved by over 1.6 Å, were counted. Those counts include a deeper search, from new starts and with more moves of anions, for the surface without its Pd atom and 2 Cl. The vacancy was also searched without the limit on moves. Molecules' shapes and spins were searched with the learned potential OrbMol-v2. DFT relaxed the lowest one or few of each, and its own lowest is given. A lower form may exist.", "crystal": "The bulk crystal is PdCl₂ in the space group Pnnm, relaxed in r²SCAN+rVV10, with a 6×2×6 mesh of k-points."}, "known_errors": ["This sort missed our check against the temperatures at which chlorosilanes and TiCl₄ begin to etch fluoride powders, which tests only an order. Over 17 cases, the energy of an atom's whole removal from one flat face in r²SCAN+rVV10 put 28 of 38 like pairs (74%) in the measured order, where the mark was 75% and chance gives 50%. Those cases rest on seven slabs, and no other ligand or sort of surface was tested.", "A search with twice the effort and another seed led DFT to a form of one of the changed surfaces over 0.1 eV lower in 11 of 46 repeated cases (by up to 1.33 eV). Those repeats were made without any deeper search. On halides, slabs with 1.5 to 2.1 times the atoms changed 12 cases' energies by 0.076 eV on average (2.1% of their mean size), and by at most 0.22. VASP, on the same structures and where it found the same total moments, changed 26 cases' energies by 0.035 eV on average (1.3% of their mean size), and by at most 0.18. A finer k-mesh changed 24 cases' energies by 0.007 eV on average (0.2% of their mean size), and by at most 0.08.", "With two or more ligands on the atom, one search alone can miss a far lower form. ", "Molecules and crystals passed our check of the changes between like cases, against measured or tabulated enthalpies, which include the vibrations that these energies lack. r²SCAN+rVV10's mean errors, with their shares of the enthalpies' mean size, were 0.17 eV (5%) for 19 sublimations of halides, 0.10 eV (9%) for 13 gaseous dimers and adducts, 0.31 eV (33%) for 9 gas reactions that each exchange two to four F for Cl (half of it from InF₃ alone) and 0.33 eV (35%) for 4 reactions that form gaseous acetylacetonates. In the first two groups its values mostly lie above the enthalpies. On r²SCAN+rVV10's structures the four shares were 4, 8, 50 and 52% in HSE06-D3(BJ); 11, 10, 39 and 46% in rev-vdW-DF2; 43, 42, 41 and 53% in RPBE; 4, 5, 35 and 24% in ωB97M-V.", "Energies are electronic ones, extrapolated to no smearing, with no zero-point, thermal or entropy terms and no spin–orbit coupling. They hold for this slab and coverage, and the slab's size wasn't varied for this case.", "These are differences between minima. No barrier was calculated, nor any decomposition of the ligands, and each gas is the one written molecule, though some would condense or form larger ones."], "values": [{"quantity": "energy to take up the last ligand from its acid", "definition": "[the starting surface] + C₂H₆ → [the surface with 1 C₂H₅ on its Pd atom and 1 Cl fewer] + HCl", "eV": {"r²SCAN+rVV10": 1.63, "HSE06-D3(BJ)": 1.69, "rev-vdW-DF2": 1.6, "RPBE": 1.88}, "agreement": "The 3 methods with dispersion agree on the sign, and span 0.09 eV, or 6% of r²SCAN+rVV10's value. RPBE, without dispersion, has the same sign as r²SCAN+rVV10."}, {"quantity": "energy for the atom to leave with its ligands", "definition": "[the surface with 1 C₂H₅ on its Pd atom and 1 Cl fewer] → [the surface without its Pd atom and 2 Cl] + PdCl(C₂H₅)", "eV": {"r²SCAN+rVV10": 3.58, "HSE06-D3(BJ)": 3.79, "rev-vdW-DF2": 2.91, "RPBE": 0.55}, "agreement": "The 3 methods with dispersion agree on the sign, and span 0.88 eV, or 25% of r²SCAN+rVV10's value. RPBE, without dispersion, has the same sign as r²SCAN+rVV10."}, {"quantity": "energy for the atom to leave as its plain halide", "definition": "[the starting surface] → [the surface without its Pd atom and 2 Cl] + PdCl₂", "eV": {"r²SCAN+rVV10": 5.25, "HSE06-D3(BJ)": 5.58, "rev-vdW-DF2": 4.62, "RPBE": 2.37}, "agreement": "The 3 methods with dispersion agree on the sign, and span 0.96 eV, or 18% of r²SCAN+rVV10's value. RPBE, without dispersion, has the same sign as r²SCAN+rVV10."}, {"quantity": "energy of the whole removal from this site", "definition": "[the starting surface] + C₂H₆ → [the surface without its Pd atom and 2 Cl] + PdCl(C₂H₅) + HCl", "eV": {"r²SCAN+rVV10": 5.21, "HSE06-D3(BJ)": 5.48, "rev-vdW-DF2": 4.51, "RPBE": 2.43}, "agreement": "The 3 methods with dispersion agree on the sign, and span 0.97 eV, or 19% of r²SCAN+rVV10's value. RPBE, without dispersion, has the same sign as r²SCAN+rVV10."}, {"quantity": "energy of the vacancy's healing", "definition": "[the surface without its Pd atom and 2 Cl] → [the surface without its Pd atom and 2 Cl, with its other metal atoms free to change sites]", "eV": {"r²SCAN+rVV10": -1.26, "HSE06-D3(BJ)": -1.17, "rev-vdW-DF2": -1.23, "RPBE": -1.37}, "agreement": "The 3 methods with dispersion agree on the sign, and span 0.09 eV, or 7% of r²SCAN+rVV10's value. RPBE, without dispersion, has the same sign as r²SCAN+rVV10."}, {"quantity": "energy of the whole removal from the bulk crystal", "definition": "[one Pd atom's share of the bulk crystal] + C₂H₆ → PdCl(C₂H₅) + HCl", "eV": {"r²SCAN+rVV10": 2.92, "HSE06-D3(BJ)": 2.94, "rev-vdW-DF2": 2.58, "RPBE": 1.53}, "agreement": "The 3 methods with dispersion agree on the sign, and span 0.36 eV, or 12% of r²SCAN+rVV10's value. RPBE, without dispersion, has the same sign as r²SCAN+rVV10."}], "notes": ["For PdCl₂, a form whose total moment is 2 μB smaller lies only 0.21 eV higher in r²SCAN+rVV10. The other methods didn't calculate it.", "The energies of leaving and removal are to the vacancy at the atom's own site. Adding the energy of healing gives them once its neighbours have moved."], "states": {"about": "All of these are r²SCAN+rVV10's, unless a key names another method. An atom's number is its place in the cell, and a bonded neighbour is any atom within about 1.3 times the sum of the covalent radii. Atoms' moments are Hirshfeld's. A slab's gap and edges are those of the whole thin slab at its k-points, surface states and underside included, so they aren't the material's own. Those points omit Γ, so they can overstate even the slab's gap, and serve only to compare states. Where a molecule has no bound empty level, its LUMO is a state of its box. The dipole is the whole cell's, and is positive where its positive end is on top. Numbers differ from state to state. Positions are those of the reacting atom, its ligands and their bonded neighbours, or of the atoms around a vacancy, with the vacuum along +z.", "each": [{"state": "the starting surface", "formula": "Pd₂₄Cl₄₈", "bonded_neighbours_Å": {"Pd15": "Cl58 2.31, Cl59 2.31, Cl60 2.31, Cl69 2.31"}, "bonds_that_tie_it_to_the_surface_Å": {"Pd15": [2.31, 2.31, 2.31, 2.31]}, "bader_charges_e": {"Pd15": 0.69}, "gap_eV": {"r²SCAN+rVV10": 1.17, "HSE06-D3(BJ)": 2.55}, "band_edges_from_the_vacuum_eV": {"r²SCAN+rVV10": {"highest_filled": -6.67, "lowest_empty": -5.5}, "HSE06-D3(BJ)": {"highest_filled": -7.51, "lowest_empty": -4.96}}, "dipole_e_Å": 0.0, "positions_Å": "Pd15 13.48 4.01 14.07; Cl58 12.97 1.76 14.23; Cl59 11.26 4.66 14.22; Cl60 13.98 6.27 14.00; Cl69 15.70 3.36 14.00"}, {"state": "the surface with 1 C₂H₅ on its Pd atom and 1 Cl fewer", "formula": "Pd₂₄C₂H₅Cl₄₇", "other_starts_relaxed_by_dft_lie_higher_by_eV": [0.0, 0.0, 0.0], "bonded_neighbours_Å": {"Pd15": "C72 2.00, Cl68 2.33, Cl58 2.33, Cl59 2.46"}, "bonds_that_tie_it_to_the_surface_Å": {"Pd15": [2.33, 2.33, 2.46]}, "ligands'_bonds_to_metal_atoms_Å": ["C₂H₅: C72–Pd15 2.00, C72–Pd22 2.46, H74–Pd22 1.75"], "rise_from_its_starting_place_Å": 0.02, "bader_charges_e": {"Pd15": 0.55, "C72": -0.11, "sum over the ligands": 0.0}, "gap_eV": {"r²SCAN+rVV10": 0.82, "HSE06-D3(BJ)": 2.12}, "band_edges_from_the_vacuum_eV": {"r²SCAN+rVV10": {"highest_filled": -6.2, "lowest_empty": -5.38}, "HSE06-D3(BJ)": {"highest_filled": -6.98, "lowest_empty": -4.86}}, "dipole_e_Å": 0.12, "positions_Å": "Pd15 13.53 3.96 14.09; Pd22 15.20 1.05 14.02; Cl58 11.29 4.63 14.20; Cl59 14.00 6.36 13.87; Cl68 15.75 3.28 14.04; C72 13.01 2.06 14.49; C73 13.07 1.76 15.97; H74 13.49 1.29 13.75; H75 12.01 1.90 14.08; H76 12.28 2.33 16.47; H77 14.02 2.04 16.43; H78 12.89 0.70 16.17"}, {"state": "C₂H₆", "formula": "C₂H₆", "bonded_neighbours_Å": {"H1": "C2 1.09"}, "bader_charges_e": {"H1": -0.02, "C2": 0.06}}, {"state": "HCl", "formula": "HCl", "bonded_neighbours_Å": {"H1": "Cl2 1.28"}, "bader_charges_e": {"H1": 0.29, "Cl2": -0.29}}, {"state": "the surface without its Pd atom and 2 Cl", "formula": "Pd₂₃Cl₄₆", "other_starts_relaxed_by_dft_lie_higher_by_eV": [0.06, 0.14, 0.23, 0.41], "bonded_neighbours_Å": {"Cl57": "Pd16 2.24", "Cl66": "Pd21 2.24", "Pd16": "Cl57 2.24, Cl60 2.31, Cl59 2.38, Cl41 2.42", "Pd21": "Cl66 2.24, Cl65 2.31, Cl62 2.38, Cl40 2.42"}, "gap_eV": {"r²SCAN+rVV10": 0.56, "HSE06-D3(BJ)": 1.68}, "dipole_e_Å": -0.51, "positions_Å": "Pd16 12.09 7.14 13.87; Pd21 15.55 1.28 13.87; Cl57 14.22 6.67 14.40; Cl66 16.16 3.37 14.40"}, {"state": "PdCl(C₂H₅)", "formula": "PdC₂H₅Cl", "bonded_neighbours_Å": {"Pd1": "H7 1.77, C3 1.97, C4 2.26, Cl2 2.22"}, "bader_charges_e": {"Pd1": 0.37, "Cl2": -0.53, "C3": -0.01}, "homo_lumo_gap_eV": {"r²SCAN+rVV10": 2.8, "HSE06-D3(BJ)": 3.97}, "positions_Å": "Pd1 8.41 8.81 7.64; Cl2 6.42 9.74 7.98; C3 8.50 6.91 8.15; C4 9.88 7.11 7.67; H5 7.82 6.32 7.55; H6 8.34 6.80 9.22; H7 10.05 8.22 7.30; H8 10.14 6.55 6.78; H9 10.65 7.03 8.44"}, {"state": "PdCl₂", "formula": "PdCl₂", "other_starts_relaxed_by_dft_lie_higher_by_eV": [0.21], "bonded_neighbours_Å": {"Pd1": "Cl2 2.18, Cl3 2.18"}, "bader_charges_e": {"Pd1": 0.68, "Cl3": -0.34}, "moments_muB": {"molecule": 2.0, "Pd1": 1.11, "Cl2": 0.44, "Cl3": 0.44}}, {"state": "the surface without its Pd atom and 2 Cl, with its other metal atoms free to change sites", "formula": "Pd₂₃Cl₄₆", "other_starts_relaxed_by_dft_lie_higher_by_eV": [0.2], "bonded_neighbours_Å": {"Pd7": "Cl54 2.34, Cl42 2.34, Cl66 2.35, Cl57 2.35", "Cl66": "Pd21 2.31, Pd7 2.35", "Cl57": "Pd16 2.31, Pd7 2.35", "Pd21": "Cl66 2.31, Cl40 2.32, Cl62 2.32, Cl65 2.35", "Pd16": "Cl57 2.31, Cl41 2.32, Cl59 2.32, Cl60 2.35"}, "gap_eV": {"r²SCAN+rVV10": 1.15, "HSE06-D3(BJ)": 2.52}, "dipole_e_Å": -0.06}]}, "run_times": ["r²SCAN+rVV10 relaxation in our DFT code, with the learned potential PET-MAD choosing the steps, 12 runs (69 to 78 atoms): 73 to 257 s each on 16 vCPUs (AMD EPYC, Intel Xeon).", "r²SCAN+rVV10 single point in our DFT code, with a search for lower electronic states, 12 runs (69 to 78 atoms): 281 to 904 s each on 16 vCPUs (AMD EPYC, Intel Xeon, Intel Xeon 6975P-C).", "search for low forms with the learned potential PET-MAD and D3(BJ), 5 runs (69 to 78 atoms): 724 to 2,567 s each on 16 vCPUs (AMD EPYC, Intel Xeon).", "search for low forms with the learned potential PET-MAD and D3(BJ) (72 atoms): 935 s on 32 vCPUs (AMD EPYC).", "rev-vdW-DF2 single point in our DFT code, with a search for lower electronic states, 4 runs (69 to 78 atoms): 170 to 391 s each on 16 vCPUs (AMD EPYC, Intel Xeon 6975P-C).", "RPBE single point in our DFT code, with a search for lower electronic states, 4 runs (69 to 78 atoms): 154 to 303 s each on 16 vCPUs (AMD EPYC, Intel Xeon 6975P-C).", "HSE06-D3(BJ) single point in our DFT code, with a search for lower electronic states, 2 runs (69 to 72 atoms): 30 to 31 s each on one H200.", "HSE06-D3(BJ) single point in our DFT code, with a search for lower electronic states, 2 runs (69 to 78 atoms): 39 to 82 s each on one H100.", "search for a molecule's low forms with the learned potential OrbMol-v2, 4 runs (2 to 9 atoms): 9 to 23 s each on 8 vCPUs (AMD EPYC, Intel Xeon).", "r²SCAN+rVV10 relaxation of a molecule in our DFT code, with the learned potential OrbMol-v2 choosing the steps, 5 runs (2 to 9 atoms): 13 to 96 s each on 16 vCPUs (AMD EPYC, Intel Xeon).", "r²SCAN+rVV10 single point of a molecule in our DFT code, with a search for lower electronic states, 5 runs (2 to 9 atoms): 37 to 174 s each on 8 vCPUs (AMD EPYC, Intel Xeon).", "rev-vdW-DF2 single point of a molecule in our DFT code, with a search for lower electronic states, 4 runs (2 to 9 atoms): 21 to 62 s each on 8 vCPUs (AMD EPYC).", "RPBE single point of a molecule in our DFT code, with a search for lower electronic states, 4 runs (2 to 9 atoms): 9 to 41 s each on 8 vCPUs (AMD EPYC).", "HSE06-D3(BJ) single point of a molecule in our DFT code, with a search for lower electronic states, 3 runs (2 to 9 atoms): 17 to 80 s each on 8 vCPUs (AMD EPYC).", "ωB97M-V single point of a molecule in our DFT code, with a search for lower electronic states, 2 runs (2 to 8 atoms): 60 to 65 s each on 8 vCPUs (AMD EPYC).", "a run of our DFT code that needed more memory (9 atoms): 49 s on 8 vCPUs (AMD EPYC).", "ωB97M-V single point of a molecule in our DFT code, with a search for lower electronic states (9 atoms): 19 s on one H100.", "HSE06-D3(BJ) single point of a molecule in our DFT code, with a search for lower electronic states (3 atoms): 18 s on one H200.", "ωB97M-V single point of a molecule in our DFT code, with a search for lower electronic states (3 atoms): 37 s on one H200.", "r²SCAN+rVV10 single point of the bulk crystal in our DFT code, with a search for lower electronic states (6 atoms): 10 s on 16 vCPUs (AMD EPYC).", "rev-vdW-DF2 single point of the bulk crystal in our DFT code, with a search for lower electronic states (6 atoms): 7 s on 16 vCPUs (AMD EPYC).", "RPBE single point of the bulk crystal in our DFT code, with a search for lower electronic states (6 atoms): 5 s on 16 vCPUs (AMD EPYC).", "HSE06-D3(BJ) single point of the bulk crystal in our DFT code, with a search for lower electronic states (6 atoms): 12 s on one H200."]}